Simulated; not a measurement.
{"material": "amorphous Ga₄₆Zn₃₇W₁₇ oxide", "nominal_atomic_percent": {"Ga": 17.9, "O": 61.09, "W": 6.61, "Zn": 14.4}, "how_its_cells_were_made": "The learned potential PET-MAD-S 1.6 cooled 6 melts of about 101 atoms (starting temperature 2800 to 3600 K) at 62 to 79 K/ps, with its pressure corrected to DFT's, to 45% of their starting temperature, and then to 300 K in a few ps. VASP, in r²SCAN+rVV10 without spin, then relaxed each glass's atoms and volume at 0 K. Springs kept the hot anions from pairing. So fast a quench leaves more disorder than a real glass has, and the composition may really crystallise or unmix.", "cell": "Number 6 of 6. One cell's values scatter about the glass's.", "atoms_in_the_cell": {"Ga": 18, "O": 63, "W": 7, "Zn": 15}, "structure": {"method": "A learned potential's quench, last relaxed in r²SCAN+rVV10 by our DFT code.", "cubic_cell_side_angstrom": 11.15, "positions_angstrom": {"Ga": [[0.33, 2.25, 7.7], [0.83, 10.34, 8.35], [4.36, 8.32, 4.62], [3.43, 2.21, 0.97], [2.84, 7.63, 1.52], [10.79, 8.21, 6.19], [10.8, 5.89, 10.03], [1.93, 10.78, 11.14], [2.02, 3.89, 9.04], [8.31, 0.61, 4.64], [3.07, 4.58, 3.35], [8.61, 1.77, 7.21], [7.9, 4.83, 8.2], [5.73, 5.25, 5.0], [3.69, 9.37, 7.5], [5.34, 3.53, 9.94], [3.07, 5.29, 0.15], [0.15, 8.43, 0.71]], "O": [[7.98, 3.42, 7.12], [3.35, 6.51, 7.48], [4.82, 0.91, 2.56], [7.79, 0.43, 6.33], [10.34, 9.42, 1.94], [0.4, 10.83, 10.07], [2.19, 0.88, 1.27], [2.2, 9.08, 8.52], [0.44, 6.88, 7.1], [7.75, 9.24, 3.04], [4.82, 1.93, 10.89], [5.33, 4.84, 6.75], [7.42, 5.37, 1.0], [9.78, 1.13, 8.61], [3.8, 7.06, 0.04], [9.38, 7.11, 2.82], [1.88, 9.13, 0.77], [5.36, 9.75, 4.02], [5.95, 10.0, 1.07], [10.77, 7.68, 10.33], [9.63, 4.41, 2.95], [5.3, 7.03, 5.41], [9.13, 8.16, 5.32], [10.31, 4.74, 5.62], [3.02, 8.22, 3.3], [7.47, 5.47, 4.56], [6.28, 10.66, 9.56], [2.87, 5.7, 1.95], [3.21, 9.24, 5.75], [9.75, 10.63, 4.28], [9.47, 5.09, 9.14], [7.2, 6.42, 7.49], [0.31, 8.45, 4.41], [1.94, 5.38, 4.55], [8.52, 2.46, 4.43], [2.99, 2.83, 2.72], [8.54, 2.22, 10.73], [0.34, 2.67, 3.82], [1.58, 5.63, 9.76], [3.81, 3.75, 8.87], [10.5, 4.73, 0.36], [1.62, 0.28, 4.59], [8.82, 10.6, 10.92], [5.58, 7.05, 1.93], [10.76, 1.44, 0.73], [5.27, 6.22, 9.38], [5.68, 2.05, 8.55], [4.84, 4.27, 3.81], [4.14, 2.03, 5.69], [7.43, 0.6, 3.03], [1.52, 3.66, 7.23], [6.95, 4.35, 9.73], [0.84, 7.08, 1.82], [4.88, 4.67, 0.26], [4.2, 0.0, 7.7], [0.57, 2.78, 9.45], [2.36, 3.54, 0.1], [1.41, 0.73, 7.46], [6.88, 7.68, 10.74], [3.49, 11.0, 10.21], [10.89, 9.84, 6.97], [10.35, 1.99, 6.2], [5.24, 8.43, 7.73]], "W": [[9.42, 8.87, 3.42], [6.01, 10.71, 2.66], [5.93, 6.38, 0.38], [4.92, 0.57, 9.32], [9.72, 0.92, 10.5], [10.02, 3.44, 4.44], [5.14, 6.59, 7.68]], "Zn": [[1.01, 5.21, 6.26], [10.65, 5.74, 1.98], [8.57, 4.21, 10.87], [4.55, 3.12, 7.15], [7.93, 6.84, 5.8], [1.32, 6.95, 3.75], [4.58, 2.3, 3.91], [7.25, 9.51, 10.79], [1.79, 7.19, 8.49], [1.89, 9.61, 4.27], [2.83, 0.82, 6.14], [7.97, 5.64, 2.79], [1.56, 1.4, 3.02], [0.45, 3.11, 0.26], [11.06, 0.17, 5.64]]}}, "density": {"method": "The volume that VASP's r²SCAN+rVV10 gave after the learned potential's quench.", "known_error": "It was 4% from the measured density (root mean square) in 45 oxide glasses and dense films.", "g_per_cm3": 5.43}, "thermal_conductivity": {"method": "Calculated by the harmonic theory of Allen and Feldman, in r²SCAN+rVV10 without spin, by our plane-wave PAW DFT code. That relaxed the cell's atoms again at its volume, to 0.003 eV/Å, and found its force constants by perturbation theory, at 500 eV and Γ. They were interpolated to 4×4×4 wavevectors, with the long-ranged forces of the Born charges. A mode's diffusivity sums its couplings to the others by the heat flux, and we gave that sum's delta function a Gaussian's standard deviation of 0.99 meV, which is four spacings of the lower half of the modes. The modes have Bose–Einstein statistics, and the structure is frozen at every temperature. Anharmonicity, the long free paths of sound waves, any electrons' heat and a film's interfaces are left out.", "known_error": "It usually reads low, and it failed its check on films. For about 55 bulk oxide glasses at room temperature, it gave a median 0.8 of the measured value, and 0.65 to 1.1 for eight in ten. About a quarter of those were measured as diffusivities, which we multiplied by our own heat capacities. For 19 oxide and nitride films the median was 0.8 too, but that range was 0.5 to 1.6, and it predicted the changes between one laboratory's films no better than assuming none. In–Zn and In–Ga–Zn oxides read 0.45 to 0.75, and no oxide of Hf or Zr could be checked. Other temperatures are nearly unchecked, and the cold values can be much lower still, as Si₃N₄'s was at 100 K.", "cautions": ["Some of these results are doubtful; see the notes after them."], "at_300_k_w_per_m_k": 0.6, "along_x_y_and_z_at_300_k_w_per_m_k": [0.542, 0.668, 0.592], "by_temperature_w_per_m_k": {"100 K": 0.373, "150 K": 0.468, "200 K": 0.528, "250 K": 0.57, "300 K": 0.6, "400 K": 0.639, "500 K": 0.661, "600 K": 0.675}, "notes_on_the_results": {"cautions": ["In this cell, some interpolated modes away from Γ are imaginary, and are left out."]}}, "dielectric_response": {"method": "Perturbation theory in r²SCAN+rVV10 by our DFT code, on a shifted 2×2×2 mesh, with the ions' part from the harmonic modes at Γ. One soft mode can dominate that part in a cell.", "known_error": "These weren't themselves checked against measurements. In 356 oxide cells both constants were a median 2% above those of a method in VASP, whose static constant erred by about 25% against measured oxides. That one was 1.6 to 1.8 times too high for five of nine films with much La or Zr, and only 0.4 to 0.6 of the four highest measured constants, those of Nb₂O₅, SrTa₂O₆, LaLuO₃ and a bismuth borate.", "electronic_dielectric_constant": 3.56, "static_dielectric_constant": 11.5, "mean_born_charges_e": {"Ga": 2.89, "O": -1.93, "W": 5.32, "Zn": 2.17}}, "run_times": ["r²SCAN+rVV10 relaxation, perturbation theory with a field and Allen–Feldman sums in our DFT code (103 atoms): 641 s on 16 vCPUs (AMD EPYC)."]}